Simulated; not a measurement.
{"formula": "ScV2O6", "space_group": "Cm", "property": "band gap", "method": {"name": "HSE06, without phonons or spin–orbit coupling", "program": "dft", "known_error": "In our tests on seven magnetic oxides of Ti or V, HSE06's gap was 0.9 to 2.2 eV wider than the measured one."}, "notes": ["Whether the gap is direct is judged in the zone of the magnetic cell, which is twice as large as the crystal's primitive cell and folds its bands.", "HSE06 can hold up moments and open a false gap in a compound that is really a metal, as many with one d electron or a mixed valence are.", "The remaining notes are on the crystal's structure and ground state.", "r²SCAN+U can choose the wrong magnetic order, or give one to a crystal that really has none.", "A U can give moments to a compound with one d electron that really has none, as it does the metal SrVO₃, and VO₂, whose ions really pair."], "values": {"band_gap_eV": 2.38, "gap_type": "indirect, but nearly direct", "least_direct_gap_eV": 2.39, "sizes_of_the_largest_moments_within_atomic_spheres_μB": {"V": 0.72}}, "structure": {"cell": {"a": 9.473, "b": 3.617, "c": 6.552, "beta": 115.88}, "sites": [["Sc", "2a", 0, 0, 0], ["V", "2a", 0.1463, 0, 0.6026], ["V", "2a", 0.7835, 0, 0.3406], ["O", "2a", 0.2289, 0, 0.3635], ["O", "2a", 0.304, 0, 0.8501], ["O", "2a", 0.6087, 0, 0.0609], ["O", "2a", 0.6545, 0, 0.5391], ["O", "2a", 0.9271, 0, 0.2522], ["O", "2a", 0.9847, 0, 0.6646]], "relaxed_in": "r²SCAN+U (U = 1 eV on V)", "starting_structure": "a calculated one from the Alexandria database"}, "ground_state": {"method": "r²SCAN+U", "program": "dft", "energy_above_hull_meV_per_atom": 52, "band_gap_eV": 0.99, "magnetic_order": "antiferromagnetic"}, "run_times": {"this_property": ["HSE06 single point with band energies (18 atoms, 48 k-points, bands at 8 k-points, spin-polarised): 69 s on 16 vCPUs (AMD EPYC)."]}}